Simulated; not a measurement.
{"formula": "SrAgAs", "space_group": "I4_1md", "property": "band gap", "method": {"name": "HSE06, without phonons or spin–orbit coupling, but for the values that name the coupling", "program": "dft", "known_error": "In our tests on 80 compounds of Cu or Ag, HSE06 missed the measured gap by 0.35 eV on average, and was usually too narrow."}, "notes": ["HSE06's band edges were sought on its k-mesh, at points where the ground state's bands lie at or near their edges, and where its own levels pointed to a narrower gap. So a place that symmetry doesn't fix is usually taken from those bands, and is only rough.", "The change that spin–orbit coupling makes to the gap is from HSE06 made self-consistent with it.", "Coordinates of k are in the reciprocal axes of the conventional cell."], "caution": "The crystal's structure or ground state is in some doubt; see the notes after the results.", "values": {"band_gap_eV": 0.34, "gap_type": "indirect", "valence_top_at": "near k = (0.39, 0, 1)", "conduction_bottom_at": "Γ", "least_direct_gap_eV": 0.61, "least_direct_gap_at": "Γ", "band_gap_with_spin_orbit_eV": 0.33, "least_direct_gap_with_spin_orbit_eV": 0.6}, "structure": {"cell": {"a": 4.39, "c": 15.626}, "sites": [["Sr", "4a", 0, 0, 0], ["Ag", "4a", 0, 0, 0.4163], ["As", "4a", 0, 0, 0.5816]], "relaxed_in": "r²SCAN+rVV10", "starting_structure": "a calculated one from the Alexandria database"}, "ground_state": {"method": "r²SCAN+rVV10", "program": "dft", "energy_above_hull_meV_per_atom": 75, "band_gap_eV": 0.0, "magnetic_order": "none"}, "notes_on_the_results": {"notes": ["The remaining notes are on the crystal's structure and ground state.", "The crystal lies 75 meV per atom above another structure of this formula, a measured one (COD 7209311) in space group P6_3/mmc.", "The ground state's bands, in r²SCAN+rVV10, touch or overlap only slightly, and that functional can close a real gap."]}, "run_times": {"this_property": ["HSE06 single point with band energies, 2 runs (6 atoms, 147 k-points): 41 s (bands at 8 k-points) and 42 s (bands at 3 k-points) on 16 vCPUs (Intel Xeon).", "r²SCAN+SOC single point with band energies (6 atoms, 243 k-points, with a search for the band edges over many further k-points): 12 s on 16 vCPUs (Intel Xeon).", "HSE06+SOC single point with band energies, 2 runs (6 atoms, 147 k-points): 4.1 min (bands at 1 k-point) and 6.1 min (bands at 3 k-points) on 16 vCPUs (Intel Xeon).", "r²SCAN single point, 3 runs (6 atoms): from 8 s (64 k-points) to 24 s (576 k-points) on 4 vCPUs (Intel Xeon), summing to 49 s.", "r²SCAN single point with band energies, 2 runs (6 atoms, 400 k-points): 21 s (bands at 10 k-points) and 58 s (bands at 173 k-points) on 4 vCPUs (Intel Xeon).", "Together these used 3.3 vCPU-hours."]}}